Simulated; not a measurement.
{"formula": "BaY4Si5O17", "space_group": "P2_1/m", "property": "point defect", "of": {"defect": "interstitial H"}, "method": {"name": "r²SCAN supercell at one k-point, searched from several starting structures in PBEsol, corrected for its size, and set against HSE06's band edges", "program": "VASP 6.6.1, with our DFT code for the band edges and the permittivity, and pydefect 0.10.1 for the correction", "known_error": "Hydrogen's levels were 0.07 eV from measured ones on average in eight semiconductors, though in wide gaps it came out deep where a shallow state is also seen; formation energies were 0.5 eV off for Schottky and Frenkel pairs, nearly all in halides, and a like calculation of neutral oxygen vacancies was 0.8 eV off."}, "notes": ["Charges from +1 to −1 were calculated, in a supercell of 162 atoms whose images lie 10.0 Å apart. There, at one mean-value k-point, away from Γ, VASP relaxed eleven defect structures with PBEsol, and then, with r²SCAN, the best at each charge that the defect held. A relaxation stops, often at its first step in the second functional, once it is predicted to gain under 4 meV more in the first or 8 meV in the second, and that gain is counted. One that runs out of steps may have up to 50 meV left. The size correction (after Kumagai and Oba) uses a static permittivity of 8.8 to 10.8 by axis.", "Only its likeliest places were calculated, so a lower one may have been missed. Only the nearest neighbours are listed, so longer bonds may be left out. HSE06 often makes so wide a gap too narrow, by a few tenths of an eV or, in the widest, by over 2 eV, so levels may lie further from one edge or both than is given, and one just inside the true gap may be missed. The edges' error also passes into the formation energies of charged states, and of those with a shallow or localised carrier.", "The remaining notes are on the crystal's structure and ground state.", "The gap in r²SCAN is typically 20 to 30% too narrow, by our tests."], "values": {"host_band_gap_eV": 6.64, "stable_charges": [1, -1], "transition_levels": [{"charges": "+1/-1", "above_valence_band_eV": 4.32, "below_conduction_band_eV": 2.32}], "formation_energy_with_fermi_level_at_valence_band_top_eV": {"+1": -2.09, "0": 3.15, "-1": 6.54}, "formation_energy_with_fermi_level_in_mid_gap_eV": 1.23, "growth_for_these_energies": {"favours_the_defect": "most", "chemical_potentials_from_elements_at_0_K_eV": {"H": -0.71}, "in_equilibrium_with": ["H₂ gas at 1000 K and 1 bar"]}}, "structure": {"cell": {"a": 5.542, "b": 19.794, "c": 6.881, "beta": 106.65}, "sites": [["Ba", "2e", 0.2433, 0.25, 0.3107], ["Y", "4f", 0.3011, 0.0389, 0.6182], ["Y", "4f", 0.3523, 0.6584, 0.0185], ["Si", "2e", 0.0644, 0.25, 0.7807], ["Si", "4f", 0.1968, 0.0608, 0.0956], ["Si", "4f", 0.2284, 0.6358, 0.4927], ["O", "2a", 0, 0, 0], ["O", "2e", 0.3559, 0.25, 0.9186], ["O", "2e", 0.8665, 0.25, 0.9142], ["O", "4f", 0.0184, 0.1837, 0.6304], ["O", "4f", 0.0437, 0.1284, 0.1151], ["O", "4f", 0.1031, 0.5635, 0.5188], ["O", "4f", 0.3624, 0.6735, 0.703], ["O", "4f", 0.3696, 0.0732, 0.9412], ["O", "4f", 0.3741, 0.0342, 0.3131], ["O", "4f", 0.4194, 0.6295, 0.3516]], "relaxed_in": "r²SCAN", "starting_structure": "a calculated one from the Materials Project"}, "ground_state": {"method": "r²SCAN", "program": "our DFT code", "energy_above_hull_meV_per_atom": 0, "magnetic_order": "none"}, "notes_on_the_results": {"notes": ["Aligned by the mean electrostatic potential, HSE06's valence-band top lies 0.81 eV below r²SCAN's, and its conduction-band bottom 0.28 eV above r²SCAN's, whose gap is 5.56 eV with the supercell's settings. Unless it is said below, a deep level stays put while those edges move, so its depth changes by that edge's shift.", "The level (+1/−1) takes more than one electron at once (negative U), and there the charge 0 lies 0.92 eV higher.", "At a charge of +1, it has 1 O at 0.98 Å. At a charge of −1, it has 1 Si at 1.65 Å.", "H₂ is taken as no richer than at 1000 K and 1 bar, and all else is at 0 K. Steam and hydrogen's other gaseous compounds are counted only as solids at 0 K, so in a crystal that hydrogen reduces easily the true formation energy is higher. With the Fermi level less than 2.09 eV above the valence-band top, or less than 0.10 eV below the conduction-band bottom, its energy is below zero, so it would form until it had pushed the Fermi level back."]}, "run_times": {"this_property": ["Our DFT code, r²SCAN single point (54 atoms, 12 k-points): 11 s on 16 vCPUs (AMD EPYC).", "Our DFT code, HSE06 single point with band energies (54 atoms, 10 k-points, bands at 2 k-points): 4.4 min on 32 vCPUs (AMD EPYC).", "Our DFT code, r²SCAN single point with band energies (54 atoms, 24 k-points, bands at 4 k-points): 20 s on 16 vCPUs (AMD EPYC).", "Our DFT code, r²SCAN DFPT Γ-point phonons, permittivity and Born charges with their ground state (54 atoms, 12 k-points, further k-points of its own for the field's response): 5.2 min on 16 vCPUs (AMD EPYC).", "pydefect, finite-size charge corrections, 11 runs: 3 to 4 s each on 4 vCPUs, summing to 40 s.", "Its runs, timed or not, include those on the perfect crystal, and any on an element, but not those behind its hull of competing phases."]}}